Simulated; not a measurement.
{"property": "how strain changes a hop's barrier", "host": "zinc-blende InP", "formula": "InP", "defect": "an interstitial Ti", "symbol": "Ti_i", "method": "Plane-wave PAW DFT, in a supercell of 256 sites with one k-point away from Γ, Gaussian smearing of 0.01 eV and no symmetry, at 0 K and without vibrations, dispersion or spin–orbit coupling. The starts are the lowest form and the highest saddle of the lowest path for long-range travel that a search with elastic bands had found in r²SCAN, without strain and with an older build. r²SCAN relaxed the atoms to 0.005 eV/Å without strain, and to 0.01 at each strain of the series. The saddle, to twice those forces, came from a minimum-mode search that tested its curvature and order once but not its ends, and was mostly followed by relaxations across that mode and our own Newton steps along it. HSE06 and PBEsol each moved the atoms again, without strain. Each method has its own lattice and elastic constants, and its cutoff's middle is 450 eV in r²SCAN, 390 eV in HSE06 and 390 eV in PBEsol. Each relaxed cell was searched for lower electronic states, with an open shell's net spin held. A strained one starts from the unstrained structure and magnetic order, so another form may come lower under strain. Dipoles come from the stress less the perfect supercell's, averaged over the defect's own symmetry. Charged formation energies have Kumagai and Oba's correction, with r²SCAN's static permittivity and its slope in the strain. Their dipoles take the band edge's own slope, in place of the program's estimated offset. A barrier is a plain difference of energies.", "known_error": "This kind missed its check against measurements. The main methods missed five measured migration volumes, all small, by 93% of their mean size on average. Only one was in a host with a gap, germanium, where r²SCAN has the right sign but over twice the size. No saddle's anisotropy was checked. A migration volume can depend on the supercell's size, mostly in oxides and Ge. In r²SCAN a larger supercell changed 13 of 77 migration volumes by over 10% and 0.5 Å³, with a median of 19% among those. Ten of them were among the 32 in oxides, and two among the five in Ge.", "definitions": "Strain and stress are positive in tension. The conventional cell's a lies along x and its b in the plane of x and y, and tensors are listed as xx, yy, zz, yz, xz and xy. The elastic dipole is minus the formation energy's slope in the strain, with the atoms' chemical potentials fixed. The relaxation volume is that energy's slope in the pressure, where 1 Å³ is 6.24 meV/GPa. It's the crystal's change of volume at a fixed number of sites. An atom's listed neighbours are only its nearest, and may leave out bonds that are over about a tenth longer. A charged defect's values depend on where its electrons go, and have the Fermi level tied to the valence band's top unless they name the conduction band. Where a strain splits either edge, dipoles and slopes take its mean. The barrier is the saddle's energy over the lowest form's, which needn't lie beside it, and leaves out the defect's formation. The migration dipole is the saddle's less the mean over the lowest form's orientations, and a positive migration volume means that pressure raises the barrier. Under biaxial strain the crystal is a film on the named plane with a free face, and under uniaxial stress a bar along the named direction with free sides, both by linear elasticity. Slopes are for the printed orientation under each equivalent plane or direction. The series takes at each sign the one that lowers the energy most, as if the defect could turn, and does so for the form and the saddle separately, so it gives the easiest copy of this hop, which needn't be enough for long-range travel. The barrier's slopes hold only while a strain splits the lowest form's orientations by less than kT.", "notes": ["This charge needn't be the stable one at a given Fermi level."], "host_crystal": {"space_group": "F-43m", "a_b_c_Å": {"r²SCAN": [5.907, 5.907, 5.907], "HSE06": [5.902, 5.902, 5.902], "PBEsol": [5.878, 5.878, 5.878]}, "volume_per_atom_Å3": {"r²SCAN": 25.76, "HSE06": 25.7, "PBEsol": 25.39}, "bulk_modulus_GPa": {"r²SCAN": 68, "HSE06": 69, "PBEsol": 67}, "elastic_constants_in_r²SCAN_GPa": {"C11": 98, "C12": 53, "C44": 46}, "band_gap_eV": {"r²SCAN": 1.03, "HSE06": 1.36, "PBEsol": 0.57}, "gap_under_pressure_meV_per_GPa": {"r²SCAN": 85.5, "HSE06": 88.5, "PBEsol": 80.2}}, "lowest_form": {"charge": 2, "net_spin_μB": 2, "structure_in_r²SCAN": {"point_group_within_0.04_Å": "3m", "in_words": "One Ti lies between the sites, with 4 P at 2.50 to 2.59 Å and 6 In at 3.10 to 3.13 Å. The largest moments, in μB, are 1.28 on Ti and 0.12 on P.", "nearest_atoms_Å": ["Ti 0.00 0.00 0.00", "P -1.45 -1.42 1.45", "P 1.42 1.45 1.45", "P -1.45 1.45 -1.42", "P 1.49 -1.49 -1.49", "In 0.04 -0.04 -3.10", "In 0.04 -3.10 -0.04", "In 3.09 -0.04 -0.04", "In -0.01 0.01 3.13", "In -3.13 0.01 0.01", "In -0.01 3.13 0.01"]}, "Bader_charges_and_volumes_in_r²SCAN": "Ti +1.28 e and 12.9 Å³; the perfect host's In +0.98 e and 21.6 Å³; the perfect host's P -0.98 e and 30.0 Å³", "elastic_dipole_eV": {"r²SCAN": [7.6, 7.6, 7.6, 0.0, 0.0, 0.0], "HSE06": [7.8, 7.8, 7.8, 0.0, 0.0, 0.0], "PBEsol": [6.8, 6.8, 6.8, -0.1, 0.1, 0.1]}, "relaxation_volume_Å3": {"r²SCAN": 17.9, "HSE06": 18.0, "PBEsol": 16.4}, "relaxation_volume_with_the_Fermi_level_at_the_conduction_band_Å3": {"r²SCAN": 45.3, "HSE06": 46.4, "PBEsol": 42.1}}, "saddle": {"charge": 2, "net_spin_μB": 2, "structure_in_r²SCAN": {"point_group_within_0.04_Å": "3m", "in_words": "One Ti lies between the sites, with 3 P at 2.48 Å and 3 In at 2.81 Å. The host's other largest moves are In by 0.40 Å, In by 0.40 Å and In by 0.40 Å. The largest moments, in μB, are 1.57 on Ti.", "nearest_atoms_Å": ["Ti 0.00 0.00 0.00", "P 2.35 -0.54 -0.54", "P -0.54 2.35 -0.54", "P -0.54 -0.54 2.35", "In 1.05 1.05 -2.38", "In 1.05 -2.38 1.05", "In -2.38 1.05 1.05"]}, "Bader_charges_and_volumes_in_r²SCAN": "Ti +1.20 e and 13.6 Å³", "elastic_dipole_eV": {"r²SCAN": [9.4, 9.4, 9.4, -0.7, -0.7, -0.7], "HSE06": [9.5, 9.5, 9.5, -1.0, -1.0, -1.0], "PBEsol": [8.5, 8.5, 8.5, -0.5, -0.5, -0.5]}, "relaxation_volume_Å3": {"r²SCAN": 22.0, "HSE06": 21.9, "PBEsol": 20.4}, "relaxation_volume_with_the_Fermi_level_at_the_conduction_band_Å3": {"r²SCAN": 49.4, "HSE06": 50.3, "PBEsol": 46.1}}, "hop": {"largest_moves_between_its_ends": "Ti by (-1.5, -1.5, -1.5) Å", "barrier_eV": {"r²SCAN": 1.15, "HSE06": 1.11, "PBEsol": 1.22}, "migration_dipole_eV": {"r²SCAN": [1.7, 1.7, 1.7, -0.7, -0.7, -0.7], "HSE06": [1.7, 1.7, 1.7, -1.0, -1.0, -1.0], "PBEsol": [1.7, 1.7, 1.7, -0.5, -0.5, -0.5]}, "migration_volume_Å3": {"r²SCAN": 4.1, "HSE06": 3.9, "PBEsol": 4.0}, "slopes_of_the_barrier": {"meV_per_%_of_biaxial_strain": {"(0 0 1), (0 1 0), (1 0 0)": {"r²SCAN": -16, "HSE06": -16, "PBEsol": -15}}, "meV_per_%_of_strain_under_uniaxial_stress": {"[1 1 0], [0 1 1], [1 0 1]": {"r²SCAN": -1, "HSE06": 2, "PBEsol": -3}, "[1 -1 0], [1 0 -1], [0 1 -1]": {"r²SCAN": -15, "HSE06": -17, "PBEsol": -12}}}, "classical_rates_with_an_assumed_prefactor_of_1e13_per_s": {"at_400_°C": {"log10_of_hops_per_s": {"r²SCAN": 4.4, "HSE06": 4.7, "PBEsol": 3.9}, "factor_at_1_GPa_of_pressure": {"r²SCAN": 0.65, "HSE06": 0.66, "PBEsol": 0.65}, "range_of_the_methods_in_decades": 0.8}}}, "agreement_of_the_methods": "Each of the defect's volumes and slopes has 3 methods. Of the 7 that aren't close to zero, they agree on every sign, and their range is a median 8% of the largest size.", "series_in_r²SCAN": {"hydrostatic_pressure": {"volume_change_%": [-1.5, 0.0, 1.5], "pressure_GPa": [1.06, 0.0, -0.99], "lowest_form": {"mean_distance_from_Ti_to_its_4_nearest_P_Å": [2.512, 2.521, 2.53]}, "saddle": {"mean_distance_from_Ti_to_its_3_nearest_P_Å": [2.463, 2.476, 2.489]}, "barrier_eV": [1.172, 1.145, 1.12]}, "biaxial_strain_on_(0 0 1)_unless_another_is_named": {"strain_%": [-2.0, -1.0, 0.0, 1.0, 2.0], "stress_GPa": [-1.98, -0.96, 0.0, 0.9, 1.75], "volume_change_per_unit_strain": 0.91, "lowest_form": {"mean_distance_from_Ti_to_its_4_nearest_P_Å": [2.51, 2.515, 2.521, 2.526, 2.532]}, "saddle": {"mean_distance_from_Ti_to_its_3_nearest_P_Å": [2.459, 2.467, 2.476, 2.484, 2.49]}, "barrier_eV": [1.153, 1.154, 1.145, 1.122, 1.082]}, "uniaxial_stress_along_[1 1 0]_unless_another_is_named": {"strain_%": [-1.0, 0.0, 1.0], "stress_GPa": [-0.94, 0.0, 0.91], "volume_change_per_unit_strain": 0.45, "lowest_form": {"direction": ["[1 -1 0]", null, "[1 1 0]"], "mean_distance_from_Ti_to_its_4_nearest_P_Å": [2.517, 2.521, 2.522]}, "saddle": {"direction": ["[1 1 0]", null, "[1 -1 0]"], "mean_distance_from_Ti_to_its_3_nearest_P_Å": [2.473, 2.476, 2.48]}, "barrier_eV": [1.145, 1.145, 1.129]}}, "run_times": ["r²SCAN relaxation and search for lower states of the perfect supercell, in the DFT code (256 atoms): 167 s on 32 vCPUs (AMD EPYC).", "r²SCAN relaxation and search for lower states, in the DFT code (257 atoms): 2,012 s on 32 vCPUs (AMD EPYC 9755).", "r²SCAN relaxations and searches for lower states under strain of the perfect supercell, in the DFT code, 4 runs (256 atoms): 262 to 510 s each on 32 vCPUs (AMD EPYC).", "r²SCAN relaxations and searches for lower states under strain, in the DFT code (257 atoms): 9,521 s on 32 vCPUs (Intel Xeon).", "r²SCAN saddle search and search for lower states, in the DFT code (257 atoms): 8,491 s on 32 vCPUs (AMD EPYC 9755).", "r²SCAN saddle searches and searches for lower states under strain, in the DFT code (257 atoms): 5,011 s on 32 vCPUs (AMD EPYC).", "HSE06 relaxation and search for lower states of the perfect supercell, in the DFT code (256 atoms): 72 s on one H200.", "HSE06 relaxation and search for lower states, in the DFT code (257 atoms): 194 s on one H100.", "HSE06 saddle search and search for lower states, in the DFT code (257 atoms): 197 s on one H100.", "PBEsol relaxation and search for lower states of the perfect supercell, in the DFT code (256 atoms): 129 s on 32 vCPUs (AMD EPYC).", "PBEsol relaxation and search for lower states, in the DFT code (257 atoms): 692 s on 32 vCPUs (Intel Xeon 6975P-C).", "PBEsol saddle search and search for lower states, in the DFT code (257 atoms): 932 s on 32 vCPUs (Intel Xeon 6975P-C)."]}